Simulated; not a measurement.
{"formula": "K3CaHP2O8", "space_group": "C2/m", "property": "Bader charges", "method": {"name": "r²SCAN, with Bader's analysis of the density", "program": "our DFT code", "known_error": "In our tests on over 100 crystals, our DFT code's and VASP's mean charges of an element differed by 0.01 e in the median, and by about 0.3 e at most, in perchlorates, where our DFT code's match a calculation with all the electrons."}, "notes": ["Sites are numbered by element in the order of the structure's list, and are given only where an element's atoms differ by 0.05 e or more.", "A Bader charge is not an oxidation state: in a salt it's usually smaller, and in an alloy it also counts how the atoms share the space.", "Our own script averages the atoms' charges, and gives any maximum of the density on a bond between two like atoms of a non-metal or metalloid to those atoms.", "The remaining notes are on the crystal's structure and ground state.", "The gap in r²SCAN is typically 20 to 30% too narrow, by our tests."], "structure": {"cell": {"a": 9.881, "b": 5.725, "c": 7.398, "beta": 94.57}, "sites": [["K", "2a", 0, 0, 0], ["K", "4i", 0.331, 0, 0.3125], ["Ca", "2c", 0, 0, 0.5], ["H", "2b", 0, 0.5, 0], ["P", "4i", 0.3396, 0, 0.7529], ["O", "4i", 0.1847, 0, 0.7204], ["O", "4i", 0.3789, 0, 0.9627], ["O", "8j", 0.099, 0.2801, 0.3281]], "relaxed_in": "r²SCAN", "starting_structure": "a calculated one from the Materials Project"}, "values": {"mean_charges_e": {"K": 0.87, "Ca": 1.65, "H": 0.64, "P": 3.86, "O": -1.58}, "charges_of_unlike_sites_e": {"O1": -1.59, "O2": -1.53, "O3": -1.59}, "mean_basin_volumes_Å3": {"K": 18.8, "Ca": 11.6, "H": 1.1, "P": 2.8, "O": 16.7}}, "ground_state": {"method": "r²SCAN", "program": "our DFT code", "energy_above_hull_meV_per_atom": 0, "magnetic_order": "none"}, "run_times": {"this_property": ["Our DFT code, r²SCAN single point with Bader charges (15 atoms, 192 k-points): 11 s on 16 vCPUs (AMD EPYC)."]}}